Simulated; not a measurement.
{"title": "TiBr₄ leaving (*Br)₂(*O)(*OH)TiBr₂, on bare anatase TiO₂(001) (after 4 HBr)", "sort": "desorption of a product", "process": "chemical etching, by neutral molecules or atoms in a vacuum, with no ions, light or solvent", "equation": "(*Br)₂(*O)(*OH)TiBr₂ → the surface without it + TiBr₄(g)", "notation": "A star marks an atom that is bound to the rest of the solid, a dot a dangling bond, and (g) one molecule or atom in the gas.", "surface": "bare anatase TiO₂(001). The surface had already been through *Ti + *O + HBr(g) → *Ti–Br + *O–H. Then came *TiBr + *O + HBr(g) → *TiBr–Br + *O–H. Then came *TiBr₂ + *O + HBr(g) → *TiBr₂–Br + *O–H. Then came *TiBr₃ + *O + HBr(g) → *TiBr₃–Br + *O–H. Each earlier step gave the lowest such product that a search found, whatever its barrier. A freer search of one of those steps ended with another bond broken, and the search for this step didn't start from that form, whatever its energy.", "series": [{"series": "A surface atom desorbs with its end groups (the earlier steps: 4 × HBr on one cation; what leaves with it: Br₄)", "what_changes": "the surface and its site", "here": "bare anatase TiO₂(001); Ti"}, {"series": "A surface atom desorbs with its end groups (the surface: bare anatase TiO₂(001); the earlier steps: 4 × HX on one Ti; what leaves with it: X₄; the atom: Ti)", "what_changes": "the halogen X", "here": "Br"}], "method": {"slab": "The slab was cut from the bulk crystal, with 4 trilayers, of which the lowest 2 are held. Its back is bare and relaxed. For this record DFT relaxed all but the 54 held atoms of the slab's 116 (Ti₃₆H₄O₇₂Br₄), in a periodic cell of 11.33 by 11.33 Å at 90° (1.28 nm²) that is 27.5 Å high.", "dft": "Plane-wave PAW DFT, with a cutoff of 540 eV (around which the plane waves fade out), a 2×2 mesh of k-points shifted from Γ by 0.5 and 0.5 of a step, Gaussian smearing of 0.01 eV and a dipole correction. Each gas is one molecule in a box, at the same cutoff. Structures were converged on r²SCAN+rVV10's own forces, to 0.03 eV/Å unless a doubt says otherwise, by our optimiser, in which a learned potential only chooses the next point. Each energy is then a single point with a search for lower electronic states, magnetic ones included. The values in HSE06-D3(BJ), rev-vdW-DF2, RPBE and ωB97M-V are such single points on r²SCAN+rVV10's structures, and not those methods' own minima or saddles. RPBE has no dispersion term, so can put a state that dispersion binds, as it does a large adsorbed molecule, far too high.", "search": "Paths were searched with the potential PET-MAD (PET-MAD-S 1.6, learned from r²SCAN without spin), with D3(BJ) added. From 1 choice of reacting atoms it relaxed 110 poses with the bonds half made, tried to climb from 16 of them to saddles, and drove the bonds from 10 other starts, and found 20 paths, repeats included. 2 of the lowest paths were then tried in DFT. The record gives the lowest, preferring those without side reactions. Each saddle has a negative curvature in DFT, and was followed down on both sides. A lower path, or another reaction altogether, may exist. Beside those counts, a second search from 32 new starts, with another learned potential, offered DFT one further path. The path that is given came from it. The lowest product was also sought by a second search, from new starts.", "zero_point_terms": "They are harmonic, from the vibrations of 20 atoms at and around the reacting bonds, with all the others held.", "warnings": "The optimiser's points go through the program's interface for dynamics, which can warn of a trajectory's energy whenever the search jumps to an unrelated structure. A real change of electronic state at a given structure shows against its single point, and is then listed as a doubt."}, "known_errors": ["This sort of step hasn't been checked against measurements. Where 17 saddles from the same search were set against experiments, mostly for small molecules on silicon and metals, r²SCAN+rVV10's energy from the gas was off by 0.38 eV on average (70% of their mean size), and too low in 16.", "In a random 44 steps with a whole barrier, a harder search from another seed moved that by a mean 0.04 eV (3%), and lowered no highest saddle by over 0.05 eV, but in two it found only a barrier 0.3 or 0.5 eV (5 or 48%) higher. Of eight with a partial or stray path, it lowered one by 1.05 eV (75% of those barriers' mean). Of 11 with no barrier, it gave a saddle in one. ", "Energies are electronic ones, extrapolated to no smearing, with no zero-point, thermal or entropy terms and no spin–orbit coupling. They hold for this slab and coverage, and the slab's size wasn't varied for this case.", "A surface that earlier steps prepared may not be in its lowest form. "], "doubts": ["This slab is the plain cut, which leaves out any reconstruction of the real clean face. An adsorbate can open its strained Ti–O–Ti bridges."], "reacting_bonds": {"mechanism_searched": "The reacting Ti atom and its Br₄ are drawn away from every atom that holds them. They may rest on others before they desorb.", "site_and_mechanism": "directly", "bonds_to_break": ["Ti91–O100", "Ti91–O103", "Br109–Ti96", "Br113–Ti94"]}, "outcome": "Two saddles were found on the path. The step's largest rise is from intermediate 2 to the products apart. The group first moves to another site (Ti91–O106, Ti94–Br111, Ti96–Br115 and Ti99–Br109 formed), so the saddles are those of that move, and not of its leaving.", "values": [{"quantity": "barrier, for a move to another site"}, {"quantity": "reverse barrier, for a move to another site"}, {"quantity": "largest rise"}, {"quantity": "reaction energy"}, {"quantity": "reaction energy before anything leaves, for a move to another site"}, {"quantity": "desorption energy of what leaves", "definition": "The energy of the products apart less that of the path's end. It includes the surface's relaxation afterwards, and no barrier to it was searched for.", "eV": {"r²SCAN+rVV10": 2.85, "HSE06-D3(BJ)": 3.34, "rev-vdW-DF2": 2.32, "RPBE": 0.99, "ωB97M-V": 2.98}, "agreement": "The slab's 4 methods with dispersion agree on the sign, and span 1.02 eV, or 36% of r²SCAN+rVV10's value. RPBE, without dispersion, has the same sign as r²SCAN+rVV10.", "zero_point_term_to_add_eV": {"r²SCAN+rVV10": 0.0}}], "notes": ["Where two minima follow each other on the path, the saddle between them wasn't located. They can differ in conformation or in bonding.", "A separate search over sites and conformers found no product of this equation alone that lies more than 0.05 eV below this path's."], "states": {"about": "All of these are r²SCAN+rVV10's, unless a key names another method. An atom's number is its place in the cell, and a bonded neighbour is any atom within about 1.3 times the sum of the covalent radii, which at a saddle can be a mere contact. Energies count from the surface before the step, with any arriving gas far away. An imaginary wavenumber is from DFT's curvature along a direction that the optimiser's model gave, so its size is a lower limit. Stiff vibrations are the harmonic ones above 1300 cm⁻¹, of the atoms around the reacting bonds alone. A slab's gap and edges are those of the whole thin slab at its k-points, surface states and underside included, so they aren't the material's own. Those points omit Γ, so they can overstate even the slab's gap, and serve only to compare states. Where a molecule has no bound empty level, its LUMO is a state of its box. The dipole is the whole cell's, and is positive where its positive end is on top.", "in_order": [{"state": "the surface before the step", "is": "a minimum", "energy_eV": 0.0, "lengths_Å": {"Ti91–O100": 2.08, "Ti91–O103": 1.8, "Br109–Ti96": 2.63, "Br113–Ti94": 2.6}, "stiff_vibrations_per_cm": [3534, 3711], "bonded_neighbours_Å": {"Ti91": "O103 1.80, O100 2.08, Br115 2.45, Br111 2.56, Br113 2.59, Br109 2.64", "Ti94": "O104 1.74, O85 1.88, O76 1.97, O82 1.97, Br113 2.60", "Ti96": "O105 1.84, O87 1.92, O103 1.95, O84 2.00, O78 2.02, Br109 2.63", "O100": "H116 0.97, Ti93 1.95, Ti91 2.08", "O103": "Ti91 1.80, Ti96 1.95", "Br109": "Ti96 2.63, Ti91 2.64", "Br113": "Ti91 2.59, Ti94 2.60"}, "bader_charges_e": {"Ti91": 2.08, "Ti94": 2.27, "Ti96": 2.3, "O100": -1.23, "O103": -1.11, "Br109": -0.53, "Br113": -0.56}, "gap_eV": {"r²SCAN+rVV10": 1.65, "HSE06-D3(BJ)": 2.53}, "band_edges_from_the_vacuum_eV": {"r²SCAN+rVV10": {"highest_filled": -6.95, "lowest_empty": -5.3}, "HSE06-D3(BJ)": {"highest_filled": -7.42, "lowest_empty": -4.9}}, "dipole_e_Å": -0.76, "angles_deg": {"Ti91–O100–Ti93": 139}}, {"state": "the path's start", "is": "a minimum", "energy_eV": 0.0, "lengths_Å": {"Ti91–O100": 2.11, "Ti91–O103": 1.8, "Br109–Ti96": 2.62, "Br113–Ti94": 2.6}}, {"state": "saddle 1", "is": "a saddle", "energy_eV": 0.2, "lengths_Å": {"Ti91–O100": 2.81, "Ti91–O103": 1.74, "Br109–Ti96": 2.79, "Br113–Ti94": 2.68}, "imaginary_wavenumber_per_cm": 60, "stiff_vibrations_per_cm": [3684, 3782], "bonded_neighbours_Å": {"Ti91": "O103 1.74, Br115 2.40, Br111 2.52, Br113 2.55, Br109 2.62", "Ti96": "O105 1.81, O87 1.92, O103 1.96, O78 1.98, O84 1.99, Br109 2.79", "O100": "H116 0.96, Ti93 1.82", "O103": "Ti91 1.74, Ti96 1.96", "Br109": "Ti91 2.62, Ti96 2.79", "Br113": "Ti91 2.55, Ti94 2.68"}, "bader_charges_e": {"Ti91": 2.02, "Ti94": 2.27, "Ti96": 2.31, "O100": -1.18, "O103": -1.07, "Br109": -0.57, "Br113": -0.56}, "gap_eV": {"r²SCAN+rVV10": 1.84, "HSE06-D3(BJ)": 2.75}, "dipole_e_Å": -0.63}, {"state": "intermediate 1", "is": "a minimum", "energy_eV": -0.97, "lengths_Å": {"Ti91–O100": 5.33, "Ti91–O103": 1.74, "Br109–Ti96": 4.13, "Br113–Ti94": 4.13}, "other_bonds_since_the_reactants": "Ti94–Br111, Ti97–Br113 and Ti99–Br109 formed"}, {"state": "intermediate 2", "is": "a minimum", "energy_eV": -1.48, "lengths_Å": {"Ti91–O100": 5.65, "Ti91–O103": 1.88, "Br109–Ti96": 4.48, "Br113–Ti94": 5.27}, "stiff_vibrations_per_cm": [3677, 3776], "bonded_neighbours_Å": {"Ti91": "O106 1.82, O103 1.88, Br113 2.42, Br111 2.52, Br115 2.66, Br109 2.87", "Ti94": "O103 1.86, O104 1.92, O76 1.93, O85 1.93, O82 1.98, Br111 2.73", "Ti96": "O105 1.72, O84 1.95, O87 1.96, O78 2.02, Br115 2.54", "O100": "H116 0.97, Ti93 1.83", "O103": "Ti94 1.86, Ti91 1.88", "Br109": "Ti99 2.44, Ti91 2.87", "Br113": "Ti91 2.42"}, "bader_charges_e": {"Ti91": 2.11, "Ti94": 2.31, "Ti96": 2.26, "O100": -1.16, "O103": -1.14, "Br109": -0.55, "Br113": -0.52}, "gap_eV": {"r²SCAN+rVV10": 1.81, "HSE06-D3(BJ)": 2.66}, "dipole_e_Å": -0.86, "other_bonds_since_the_reactants": "Ti91–O106, Ti94–O103, Ti94–Br111, Ti96–Br115 and Ti99–Br109 formed, and Ti96–O103 and Ti99–O106 parted"}, {"state": "saddle 2", "is": "a saddle", "energy_eV": -0.83, "lengths_Å": {"Ti91–O100": 5.74, "Ti91–O103": 2.8, "Br109–Ti96": 4.61, "Br113–Ti94": 5.62}, "imaginary_wavenumber_per_cm": 73, "stiff_vibrations_per_cm": [3647, 3770], "bonded_neighbours_Å": {"Ti91": "O106 1.75, Br113 2.34, Br111 2.50, Br115 2.54, Br109 2.72", "Ti94": "O104 1.76, O85 1.90, O76 1.96, O82 1.99, O103 2.20, Br111 2.69", "Ti96": "O103 1.75, O84 1.97, O87 1.99, O78 1.99, O105 2.15, Br115 2.70", "O100": "H116 0.97, Ti93 1.84", "O103": "Ti96 1.75, Ti94 2.20", "Br109": "Ti99 2.53, Ti91 2.72", "Br113": "Ti91 2.34"}, "bader_charges_e": {"Ti91": 2.05, "Ti94": 2.3, "Ti96": 2.29, "O100": -1.16, "O103": -1.12, "Br109": -0.57, "Br113": -0.44}, "gap_eV": {"r²SCAN+rVV10": 2.52, "HSE06-D3(BJ)": 3.51}, "dipole_e_Å": -0.48, "other_bonds_since_the_reactants": "Ti91–O106, Ti94–Br111, Ti96–Br115 and Ti99–Br109 formed, and Ti99–O106 parted"}, {"state": "the path's end", "is": "a minimum", "lengths_Å": {"Ti91–O100": 5.42, "Ti91–O103": 3.5, "Br109–Ti96": 4.84, "Br113–Ti94": 5.95}, "stiff_vibrations_per_cm": [3679, 3759], "bonded_neighbours_Å": {"Ti91": "O106 1.74, Br113 2.33, Br111 2.49, Br115 2.54, Br109 2.63", "Ti96": "O103 1.72, O84 1.98, O78 1.99, O87 2.00, O105 2.21, Br115 2.75", "O100": "H116 0.97, Ti93 1.83", "O103": "Ti96 1.72, Ti94 2.14", "Br109": "Ti99 2.60, Ti91 2.63", "Br113": "Ti91 2.33"}, "bader_charges_e": {"Ti91": 2.03, "Ti94": 2.3, "Ti96": 2.28, "O100": -1.16, "O103": -1.07, "Br109": -0.58, "Br113": -0.45}, "gap_eV": {"r²SCAN+rVV10": 2.44, "HSE06-D3(BJ)": 3.39}, "dipole_e_Å": -0.46, "other_bonds_since_the_reactants": "Ti91–O106, Ti94–O103, Ti94–Br111, Ti96–Br115 and Ti99–Br109 formed, and Ti96–O105 and Ti99–O106 parted"}, {"state": "the surface after the step", "is": "a minimum", "stiff_vibrations_per_cm": [3585, 3759], "bonded_neighbours_Å": {"Ti94": "O103 1.75, O76 1.88, O85 1.92, O82 1.99, O104 2.21", "O100": "H116 0.97, Ti93 1.85", "O103": "Ti94 1.75, Ti96 2.16"}, "bader_charges_e": {"Ti94": 2.29, "Ti96": 2.29, "O100": -1.17, "O103": -1.11}, "gap_eV": {"r²SCAN+rVV10": 2.64, "HSE06-D3(BJ)": 3.79}, "band_edges_from_the_vacuum_eV": {"r²SCAN+rVV10": {"highest_filled": -7.05, "lowest_empty": -4.41}, "HSE06-D3(BJ)": {"highest_filled": -7.75, "lowest_empty": -3.96}}, "dipole_e_Å": -0.14, "other_bonds_since_the_reactants": "Ti94–O103 formed, and Ti94–O104 and Ti95–O105 parted"}, {"state": "the leaving gas", "is": "a molecule of TiBr₄", "bonded_neighbours_Å": {"Ti91": "Br115 2.32, Br111 2.32, Br113 2.32, Br109 2.32", "Br109": "Ti91 2.32", "Br113": "Ti91 2.32"}, "bader_charges_e": {"Ti91": 1.87, "Br109": -0.47, "Br113": -0.47}, "homo_lumo_gap_eV": {"r²SCAN+rVV10": 3.4, "HSE06-D3(BJ)": 4.3}}]}, "structures": {"about": "Positions in Å of the reacting groups and the atoms that hold them, with the vacuum along +z. The minima and saddles are r²SCAN+rVV10's. The slab is periodic in its plane, so two bonded atoms may be printed a cell apart.", "the path's start": "O76 15.10 1.91 11.79; O78 15.10 -1.98 11.70; O82 13.24 2.02 13.28; O84 13.19 -2.29 13.17; O85 16.95 1.92 13.35; O87 16.95 -1.81 13.26; Ti91 13.59 -0.21 15.85; Ti93 11.36 -2.27 13.61; Ti94 15.15 2.27 13.73; Ti96 15.11 -2.10 13.72; Ti99 18.88 -2.00 13.61; O100 11.84 -0.99 14.98; O103 14.39 -0.37 14.25; O104 15.13 3.96 14.12; O105 15.09 -3.89 14.12; O106 18.92 0.07 14.11; Br109 15.62 -1.90 16.28; Br111 11.93 1.69 16.27; Br113 15.32 1.69 16.25; Br115 12.87 -1.20 17.96; H116 22.43 -0.61 15.49", "saddle 1": "O76 15.11 1.97 11.78; O78 15.10 -2.01 11.72; O82 13.27 1.91 13.29; O84 13.19 -2.29 13.18; O85 16.96 1.92 13.32; O87 16.94 -1.82 13.24; Ti91 14.06 -0.20 16.05; Ti93 11.34 -2.24 13.63; Ti94 15.17 2.27 13.69; Ti96 15.11 -2.15 13.70; Ti99 18.86 -2.03 13.61; O100 11.63 -0.90 14.83; O103 14.42 -0.44 14.36; O104 15.10 3.95 14.12; O105 15.09 -3.90 14.17; O106 18.93 0.06 14.09; Br109 16.10 -1.82 16.29; Br111 12.38 1.64 16.44; Br113 15.77 1.68 16.23; Br115 12.98 -1.69 17.59; H116 22.29 -0.46 15.37", "saddle 2": "O76 15.05 1.93 11.71; O78 15.16 -1.92 11.73; O82 13.16 1.68 13.32; O84 13.26 -1.89 13.29; O85 16.91 2.19 13.22; O87 17.12 -1.92 13.31; Ti91 17.15 0.18 16.11; Ti93 11.38 -2.10 13.63; Ti94 15.07 2.13 13.66; Ti96 15.18 -1.75 13.71; Ti99 18.92 -2.40 13.62; O100 11.34 -0.62 14.72; O103 15.35 -0.03 13.98; O104 14.87 3.84 14.03; O105 15.15 -3.88 14.04; O106 18.26 1.00 15.03; Br109 19.18 -1.63 16.01; Br111 15.34 1.89 16.33; Br113 17.85 0.62 18.30; Br115 15.67 -1.86 16.37; H116 21.84 -0.39 15.16"}, "run_times": ["search for the lowest product with the learned potential PET-MAD and D3(BJ), 8 runs (110 to 116 atoms): 293 to 622 s each on 16 vCPUs (AMD EPYC, Intel Xeon).", "r²SCAN+rVV10 relaxation, with the learned potential PET-MAD choosing the steps, 26 runs (108 to 116 atoms): 91 to 618 s each on 16 vCPUs (AMD EPYC, Intel Xeon).", "r²SCAN+rVV10 single point, with a search for lower electronic states, 33 runs (108 to 116 atoms): 184 to 713 s each on 16 vCPUs (AMD EPYC, AMD EPYC 9755, Intel Xeon, Intel Xeon 6975P-C, Intel Xeon Platinum 8488C).", "r²SCAN+rVV10 relaxation of a molecule in the DFT code, with the learned potential PET-MAD choosing the steps, 3 runs (2 to 5 atoms): 13 to 44 s each on 8 vCPUs (AMD EPYC, Intel Xeon).", "r²SCAN+rVV10 single point of a molecule in the DFT code, with a search for lower electronic states, 3 runs (2 to 5 atoms): 16 to 54 s each on 8 vCPUs (AMD EPYC, Intel Xeon).", "relaxations with the learned potential PET-MAD and D3(BJ) (116 atoms): 468 s on 8 vCPUs (AMD EPYC).", "search for the step's paths with the learned potential PET-MAD and D3(BJ) (116 atoms): 4,187 s on 16 vCPUs (AMD EPYC).", "starts for a second search with the learned potential PET-MAD and D3(BJ) (116 atoms): 374 s on 8 vCPUs (AMD EPYC).", "searches for saddles and their ends with a learned potential, and not DFT (116 atoms): 206 s on one shared H100.", "single points on a second search's paths with the learned potential PET-MAD and D3(BJ) (116 atoms): 82 s on 4 vCPUs (Intel Xeon).", "r²SCAN+rVV10 search for saddles and their ends in the DFT code, with the learned potential PET-MAD choosing the steps (116 atoms): 1,524 s on 16 vCPUs (Intel Xeon).", "first guesses at the step's saddles with the learned potential PET-MAD and D3(BJ) (116 atoms): 439 s on 16 vCPUs (AMD EPYC).", "relaxations with a learned potential, and not DFT (111 atoms): 12 s on one shared H100.", "checks of the proposed structures with the learned potential PET-MAD and D3(BJ) (116 atoms): 73 s on 8 vCPUs (Intel Xeon).", "rev-vdW-DF2 single point of a molecule in the DFT code, with a search for lower electronic states (5 atoms): 22 s on 8 vCPUs (AMD EPYC).", "RPBE single point of a molecule in the DFT code, with a search for lower electronic states (5 atoms): 11 s on 8 vCPUs (AMD EPYC).", "HSE06-D3(BJ) single point of a molecule in the DFT code, with a search for lower electronic states (5 atoms): 21 s on 8 vCPUs (AMD EPYC).", "ωB97M-V single point of a molecule in the DFT code, with a search for lower electronic states (5 atoms): 42 s on 8 vCPUs (AMD EPYC).", "rev-vdW-DF2 single point, with a search for lower electronic states (116 atoms): 138 s on 16 vCPUs (AMD EPYC).", "RPBE single point, with a search for lower electronic states (116 atoms): 137 s on 16 vCPUs (Intel Xeon).", "HSE06-D3(BJ) single point, with a search for lower electronic states (116 atoms): 34 s on one H100.", "ωB97M-V single point, with a search for lower electronic states (116 atoms): 106 s on one H100.", "rev-vdW-DF2 single points on 5 structures in the DFT code, with a search for lower electronic states (116 atoms): 866 s on 16 vCPUs (Intel Xeon).", "RPBE single points on 5 structures in the DFT code, with a search for lower electronic states (116 atoms): 1,192 s on 16 vCPUs (Intel Xeon).", "HSE06-D3(BJ) single points on 5 structures in the DFT code, with a search for lower electronic states (116 atoms): 171 s on one H100.", "ωB97M-V single points on 5 structures in the DFT code, with a search for lower electronic states (116 atoms): 422 s on one H100.", "r²SCAN+rVV10 force constants by finite differences in the DFT code, 6 runs (111 to 116 atoms): 1,501 to 4,487 s each on 16 vCPUs (AMD EPYC, Intel Xeon).", "r²SCAN+rVV10 force constants by finite differences in the DFT code (5 atoms): 79 s on 8 vCPUs (AMD EPYC)."]}